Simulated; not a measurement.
{"formula": "Ca2PbAlF9", "space_group": "P-1", "property": "refractive index and optical absorption", "method": {"name": "r²SCAN with spin–orbit coupling, by independent particles, with the shift that would give HSE06's gap without the coupling, and without excitons, local fields or phonons", "program": "dft", "known_error": "In our tests it missed 15 measured gaps of compounds of Tl, Pb or Bi by 0.4 eV on average, mostly too low, and eight refractive indices were 4% too high."}, "notes": ["Each transition is smeared by 0.1 eV, which limits how well an onset is placed.", "In our tests on five halides of Tl or Pb, HSE06's gap with the coupling was 0.4 to 1.0 eV narrower than the measured one.", "The remaining notes are on the crystal's structure and ground state.", "Without spin–orbit coupling, the gap in r²SCAN+rVV10 of a halide of Tl or Pb is typically about 10% too narrow.", "With spin–orbit coupling a gap in r²SCAN+rVV10 is usually too narrow, so it needn't be nearer the real one than the gap without."], "structure": {"cell": {"a": 5.318, "b": 5.321, "c": 12.128, "alpha": 91.74, "beta": 100.88, "gamma": 91.45}, "sites": [["Ca", "2i", 0.0417, 0.2587, 0.1144], ["Ca", "2i", 0.4493, 0.2344, 0.8861], ["Pb", "2i", 0.2771, 0.7761, 0.6043], ["Al", "2i", 0.2042, 0.7074, 0.3188], ["F", "2i", 0.0415, 0.9089, 0.4018], ["F", "2i", 0.0855, 0.3915, 0.7783], ["F", "2i", 0.1538, 0.4496, 0.4053], ["F", "2i", 0.2506, 0.0108, 0.0054], ["F", "2i", 0.2516, 0.507, 0.001], ["F", "2i", 0.2547, 0.8874, 0.7897], ["F", "2i", 0.2591, 0.9518, 0.2251], ["F", "2i", 0.3732, 0.4977, 0.2351], ["F", "2i", 0.4954, 0.2029, 0.592]], "relaxed_in": "r²SCAN+rVV10", "starting_structure": "a measured one from the Crystallography Open Database"}, "values": {"refractive_index_at_long_wavelengths": 1.56, "electronic_permittivity": 2.45, "refractive_index_at_589_nm": 1.58, "refractive_index_at_589_nm_by_polarisation": {"at 45° from b": 1.57, "at 46° from a": 1.58, "at 8° from c": 1.59}, "birefringence_at_long_wavelengths": 0.02, "birefringence_at_589_nm": 0.021, "abbe_number": 58, "onset_of_direct_absorption_at_1_per_μm_eV": 6.72, "onset_above_band_gap_eV": 0.0, "onset_of_direct_absorption_at_10_per_μm_eV": 6.72, "direct_absorption_at_589_nm_per_μm": 0, "efficiency_of_an_ideal_solar_cell_0.5_μm_thick_by_direct_absorption_percent": 0.0}, "ground_state": {"method": "r²SCAN+rVV10", "program": "dft", "energy_above_hull_meV_per_atom": 0, "magnetic_order": "none"}, "notes_on_the_results": {"notes": ["Every transition is moved up by 0.95 eV, which without the coupling would make the least direct gap 7.43 eV, as in HSE06. The coupling narrows r²SCAN's least direct gap by 0.71 eV, to 5.77 eV, which the shift makes 6.72 eV. It narrows r²SCAN's band gap by 0.72 eV, and the same change turns the 7.43 eV in HSE06 into 6.72 eV.", "Up to 14 eV, the mean ε₂, smoothed, has 5 peaks, of which the lowest in energy and the most prominent are 2.3 at 7.0 eV, 2.2 at 8.6 eV, 2.2 at 9.6 eV and 2.3 at 12.7 eV.", "Without the coupling, by the same functional and shift, absorption would reach 1 per μm at 7.43 eV, which is at its band gap of 7.43 eV; the index at 589 nm would be 1.57; the Abbe number would be 64.9; a film's efficiency would be 0.0%."]}, "run_times": {"this_property": ["r²SCAN single point (26 atoms, 32 k-points): 20 s on 4 vCPUs (AMD EPYC).", "r²SCAN single point (26 atoms, 140 k-points): 20 s on 16 vCPUs (AMD EPYC).", "r²SCAN single point with band energies, 3 runs (26 atoms, 32 k-points): from 10 s (bands at 15 k-points) to 24 s (bands at 134 k-points) on 16 vCPUs (AMD EPYC), summing to 49 s.", "HSE06 single point with band energies (26 atoms, 18 k-points, bands at 9 k-points): 38 s on 16 vCPUs (AMD EPYC).", "r²SCAN+SOC single point with band energies (26 atoms, 32 k-points, with a search for the band edges over many further k-points): 41 s on 16 vCPUs (AMD EPYC).", "r²SCAN+SOC single point with independent-particle optics (26 atoms, 50 k-points, 400-point k-mesh for the optics, 198 empty bands): 43 min on 32 vCPUs (AMD EPYC).", "r²SCAN single point with independent-particle optics, 2 runs (26 atoms, 99 empty bands): 3.2 min (50 k-points, 400-point k-mesh for the optics) and 11 min (60 k-points) on 16 vCPUs (AMD EPYC).", "Together these used 28 vCPU-hours."]}}